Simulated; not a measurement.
{"formula": "CaAg2Au2", "space_group": "I4/mmm", "property": "electric field gradients and quadrupole couplings", "method": {"name": "r²SCAN", "program": "dft", "known_error": "These runs use's own PAW data, which differ from the ground state's."}, "notes": ["The gradients are for atoms at rest. Vzz is the tensor's principal value of largest size. A coupling is the size of eQVzz/h, for the isotope's tabulated quadrupole moment Q (Stone, IAEA, INDC(NDS)-0833, 2021).", "Spin–orbit coupling is left out, which can move the gradients at and beside Au. In our tests it moved some heavy elements' by next to nothing, and Bi's in Bi₂Se₃ by over half."], "caution": "Some of these results are doubtful; see the notes after them.", "structure": {"cell": {"a": 3.985, "c": 13.405}, "sites": [["Ca", "2a", 0, 0, 0], ["Ag", "4d", 0, 0.5, 0.25], ["Au", "4e", 0, 0, 0.3994]], "relaxed_in": "r²SCAN", "starting_structure": "a calculated one from the Alexandria database"}, "values": {"sites": {"Ca": {"Vzz_1e21_V_per_m2": 2.42, "asymmetry": 0.0, "isotope": "43Ca", "quadrupole_coupling_size_MHz": 2.39, "highest_NQR_line_MHz": 0.511}, "Ag": {"Vzz_1e21_V_per_m2": 2.27, "asymmetry": 0.0}, "Au": {"Vzz_1e21_V_per_m2": -31.8, "asymmetry": 0.0, "Vzz_axis": "along c (towards a neighbouring Au)", "isotope": "197Au", "quadrupole_coupling_size_MHz": 421, "highest_NQR_line_MHz": 211}}}, "ground_state": {"method": "r²SCAN", "program": "dft", "energy_above_hull_meV_per_atom": 56, "magnetic_order": "none"}, "notes_on_the_results": {"notes": ["By Löwdin's projections in the DFT code, Au's d orbitals hold 9.76 electrons, and dxy + dx²−y² − (dxz + dyz)/2 − dz² is +0.03, with z along the axis of Vzz. These counts move charge from anions to cations, so they compare only between sites with like neighbours, and to about 0.03 electron. A positive imbalance makes Vzz more positive, but uneven p orbitals, which aren't counted, often outweigh it.", "The gradient at Au is less sure than the known error says. Those of linear gold(I) were 11 to 38% too small, and those of square-planar gold(III) up to 1.9 mm/s off, most of all where the measured one is near zero.", "At Ca and Ag, a coarser mesh of k-points may change the gradient by up to a quarter, or by 0.04 × 10²¹ V/m² where it is small."]}, "run_times": {"this_property": ["r²SCAN single point with electric field gradients (5 atoms, 3,888 k-points): 79 s on 4 vCPUs (Intel Xeon).", "r²SCAN single point with electric field gradients on a coarser k-mesh as a check (5 atoms, 1,728 k-points): 52 s on 4 vCPUs (Intel Xeon).", "r²SCAN single point (5 atoms, 800 k-points): 16 s on 4 vCPUs (AMD EPYC).", "Together these used 9.8 vCPU-minutes."]}}